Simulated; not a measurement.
{"formula": "Sc3ZrAg2", "space_group": "P4/mmm", "property": "relaxed structure and formation energy", "method": {"name": "r²SCAN", "program": "dft", "known_error": "On alloys and other crystals with few anions or none in our tests, it missed measured formation enthalpies by 0.05 eV per atom and volumes by 1.5% on average. Its competing phases and elements may have used any of our builds. Put on one zero, their energies agreed within 0.13 meV per atom in nine of ten, but about one magnetic run in fifty ended in another state."}, "notes": ["A learned potential took the relaxation's first steps, and DFT finished it. No distortion of lower symmetry was looked for, except any that an order of spins or orbitals brings, so the crystal may be unstable against one.", "The hull is built from a list of measured and predicted phases of these elements, in the same method. Most of those were relaxed by a learned potential and then loosely by DFT, which in a few left the potential's cell as it was.", "In our tests the cohesive energies of 22 transition metals missed by 0.4 eV per atom on average, and a compound carries its elements' errors in proportion.", "The states at the Fermi level are averaged over about 0.1 eV.", "A label such as Sc1 counts that element's sites, in the structure's order.", "The formation energy is relative to hcp Sc (ferromagnetic in r²SCAN, unlike the real metal; the moments lower that metal by about 40 meV per Sc atom), ω-Zr (lower in r²SCAN than its usual form) and fcc Ag.", "Our list of phases has no other structure of this formula, so none was compared."], "structure": {"cell": {"a": 3.333, "c": 11.45}, "sites": [["Sc", "1a", 0, 0, 0], ["Sc", "2g", 0, 0, 0.3111], ["Zr", "1d", 0.5, 0.5, 0.5], ["Ag", "2h", 0.5, 0.5, 0.1551]], "relaxed_in": "r²SCAN", "before_relaxation": {"source": "a calculated one from the Alexandria database", "space_group": "P4/mmm", "cell": {"a": 3.347, "c": 11.435}, "sites": [["Sc", "1a", 0, 0, 0], ["Sc", "2g", 0, 0, 0.3137], ["Zr", "1d", 0.5, 0.5, 0.5], ["Ag", "2h", 0.5, 0.5, 0.1559]]}}, "values": {"formation_energy_eV_per_atom": -0.166, "energy_above_hull_meV_per_atom": 22, "cohesive_energy_eV_per_atom": 4.09, "band_gap_eV": 0.0, "states_at_fermi_level_per_eV_per_atom": 0.87, "unenhanced_sommerfeld_coefficient_mJ_per_K2_per_mol_of_atoms": 2.05, "density_g_per_cm3": 5.77, "volume_Å3_per_atom": 21.19, "magnetic_order": "none", "dimensions_of_bonding": 3, "is_polar": false, "nearest_neighbours_Å": {"Sc–Ag": 2.95, "Sc–Zr": 3.2}, "neighbours": {"Sc1": "8 Ag at 2.95 Å and 6 Sc (4 at 3.33 and 2 at 3.56 Å)", "Sc2": "4 Ag at 2.96 Å, 4 Zr at 3.20 Å and 5 Sc (4 at 3.33 and 1 at 3.56 Å)", "Zr": "8 Sc at 3.20 Å and 4 Zr at 3.33 Å [cuboctahedron]", "Ag": "8 Sc (4 at 2.95 and 4 at 2.96 Å) and 4 Ag at 3.33 Å"}, "shortest_distances_of_other_pairs_Å": {"Zr–Ag": 3.95}, "lowest_mixture_of_other_formulas": [{"formula": "Sc2Ag", "space_group": "Fd-3m", "share_of_atoms": 0.438, "formation_energy_eV_per_atom": -0.195, "structure_is_from": "Alexandria"}, {"formula": "ScAg", "space_group": "Pm-3m", "share_of_atoms": 0.375, "formation_energy_eV_per_atom": -0.266, "structure_is_from": "the Materials Project"}, {"formula": "ScZr8", "space_group": "P6/mmm", "share_of_atoms": 0.188, "formation_energy_eV_per_atom": -0.02, "structure_is_by_analogy": true}], "energy_above_that_mixture_meV_per_atom": 22}, "notes_on_the_results": {"notes": ["No lower state came from starting with parallel or opposed spins."]}, "run_times": {"relaxation_and_ground_state": ["The learned potential PET-MAD, first guess at the structure, which DFT may not use (6 atoms): 13 s on 4 vCPUs (AMD EPYC).", "r²SCAN single point, 15 runs: from 6 s (6 atoms, 256 k-points, light settings) to 31 s (12 atoms, 128 k-points, spin-polarised, light settings) on 4 vCPUs (AMD EPYC), summing to 4.2 min.", "r²SCAN relaxation (6 atoms, 288 k-points, 5 steps): 16 s on 4 vCPUs (AMD EPYC).", "r²SCAN single point with band energies (6 atoms, 392 k-points, bands at 164 k-points): 15 s on 4 vCPUs (AMD EPYC).", "Together these used 20 vCPU-minutes."]}}